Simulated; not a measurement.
{"title": "HF splitting its H–F bond, from starts over TiCl and O, on chlorinated rutile TiO₂(110), with 2.6 terminal Cl and 2.6 bridging Cl per nm²", "sort": "a cation's further halogenation", "process": "chemical etching, by neutral molecules or atoms in a vacuum, with no ions, light or solvent", "equation": "*TiCl + HF(g) → *TiCl–F + H (on 1 O)", "notation": "A star marks an atom that is bound to the rest of the solid, a dot a dangling bond, and (g) one molecule or atom in the gas. A cation is written with every halogen that touches it, shared ones included, and without its other anions, so that isn't its valence.", "surface": "chlorinated rutile TiO₂(110), with 2.6 terminal Cl and 2.6 bridging Cl per nm².", "molecules": ["HF, hydrogen fluoride"], "series": [{"series": "A molecule parts over two of the surface's atoms (the proton's relay: none; the surface: chlorinated rutile TiO₂(110), with 2.6 terminal Cl and 2.6 bridging Cl per nm²; the site: 1; the cation's halogens: Cl; the atoms to which its halves are drawn: Ti and O)", "what_changes": "the etchant", "here": "HF"}, {"series": "A molecule parts over two of the surface's atoms (the etchant: HF; the surface: chlorinated rutile TiO₂(110), with 2.6 terminal Cl and 2.6 bridging Cl per nm²; the site: 1; the cation's halogens: Cl; the atoms to which its halves are drawn: Ti and O)", "what_changes": "the proton's relay", "here": "none"}, {"series": "A molecule parts over two of the surface's atoms (the etchant: HF; the proton's relay: none; the cation's halogens: Cl; the atoms to which its halves are drawn: a cation and O)", "what_changes": "the surface and its site", "here": "chlorinated rutile TiO₂(110), with 2.6 terminal Cl and 2.6 bridging Cl per nm²; site 1, Ti and O"}], "method": {"slab": "The slab was cut from the bulk crystal, with 3 trilayers, of which the lowest is held. Some of the top layer's O were each exchanged for two Cl, at places that were sought with the learned potential PET-MAD and ranked in r²SCAN+rVV10. Its back has split water, which stands in for the crystal below. For this record DFT relaxed all but the 54 held atoms of the slab's 129 (Ti₃₆H₁₂O₇₅Cl₆), in a periodic cell of 10.97 by 10.97 Å at 72° (1.15 nm²) that is 25 Å high.", "dft": "Plane-wave PAW DFT, with a cutoff of 570 eV (around which the plane waves fade out), a 2×2 mesh of k-points shifted from Γ by 0.5 and 0.5 of a step, Gaussian smearing of 0.01 eV and a dipole correction. Each gas is one molecule in a box, at the same cutoff. Structures were converged on r²SCAN+rVV10's own forces, to 0.03 eV/Å unless a doubt says otherwise, by our optimiser, in which a learned potential only chooses the next point. Each energy is then a single point with a search for lower electronic states, magnetic ones included. The values in HSE06-D3(BJ), rev-vdW-DF2, RPBE and ωB97M-V are such single points on r²SCAN+rVV10's structures, and not those methods' own minima or saddles. RPBE has no dispersion term, so can put a state that dispersion binds, as it does a large adsorbed molecule, far too high.", "search": "Paths were searched with the potential PET-MAD (PET-MAD-S 1.6, learned from r²SCAN without spin), with D3(BJ) added. From 7 choices of reacting atoms it relaxed 98 poses with the bonds half made, tried to climb from 16 of them to saddles, and drove the bonds from 10 other starts, and found 20 paths, repeats included. The choices were of these sorts: over two atoms that aren't bonded; over two bonded atoms. 3 of the lowest paths were then tried in DFT. The record gives one that runs downhill from the gas if there is one, and otherwise the lowest, preferring those without side reactions. Each saddle has a negative curvature in DFT, and was followed down on both sides. A lower path, or another reaction altogether, may exist. Any barrier between the gas and the path's start wasn't searched for in DFT. Beside those counts, a second search from 40 new starts, with another learned potential, offered DFT no further path.", "zero_point_terms": "They are harmonic, from the vibrations of 12 atoms at and around the reacting bonds, with all the others held.", "warnings": "The optimiser's points go through the program's interface for dynamics, which can warn of a trajectory's energy whenever the search jumps to an unrelated structure. A real change of electronic state at a given structure shows against its single point, and is then listed as a doubt."}, "known_errors": ["This sort of step hasn't been checked against measurements. Where 17 saddles from the same search were set against experiments, mostly for small molecules on silicon and metals, r²SCAN+rVV10's energy from the gas was off by 0.38 eV on average (70% of their mean size), and too low in 16.", "In a random 44 steps with a whole barrier, a harder search from another seed moved that by a mean 0.04 eV (3%), and lowered no highest saddle by over 0.05 eV, but in two it found only a barrier 0.3 or 0.5 eV (5 or 48%) higher. Of eight with a partial or stray path, it lowered one by 1.05 eV (75% of those barriers' mean). Of 11 with no barrier, it gave a saddle in one. ", "Energies are electronic ones, extrapolated to no smearing, with no zero-point, thermal or entropy terms and no spin–orbit coupling. They hold for this slab and coverage, and the slab's size wasn't varied for this case."], "doubts": ["Some of these results are doubtful; see the notes after them."], "reacting_bonds": {"mechanism_searched": "The molecule's F goes to Ti. Its H is drawn towards O, but may end elsewhere.", "site_and_mechanism": "over two atoms that aren't bonded", "bonds_to_form": ["Ti99–F130"], "bonds_to_break": ["F130–H131"], "pairs_that_the_search_drew_together": ["O121–H131"]}, "outcome": "One saddle was found on the path. The reacting atom loses a halogen on the way, so the path doesn't end in the named product.", "values": [{"quantity": "barrier, for a later part of the step, on a path to another product", "definition": "The energy of the saddle less that of the adsorbed complex. The path itself starts 0.04 eV above the latter, and no barrier between those two was calculated.", "eV": {"r²SCAN+rVV10": 0.33, "HSE06-D3(BJ)": 0.33, "rev-vdW-DF2": 0.31, "RPBE": 0.24, "ωB97M-V": 0.27}, "agreement": "The slab's 4 methods with dispersion span 0.06 eV, or 18% of r²SCAN+rVV10's value.", "zero_point_term_to_add_eV": {"r²SCAN+rVV10": 0.01}}, {"quantity": "saddle's energy from the gas, for a later part of the step, on a path to another product", "definition": "The energy of the saddle less that of the reactants apart. It's negative where the saddle lies below the gas's level.", "eV": {"r²SCAN+rVV10": -0.67, "HSE06-D3(BJ)": -0.54, "rev-vdW-DF2": -0.49, "RPBE": 0.01, "ωB97M-V": -0.63}, "agreement": "The slab's 4 methods with dispersion agree on the sign, and span 0.18 eV, or 27% of r²SCAN+rVV10's value.", "zero_point_term_to_add_eV": {"r²SCAN+rVV10": 0.07}}, {"quantity": "reverse barrier, for a part of the step, with further reactions", "definition": "The energy of the saddle less that of the path's end. It isn't that of the equation as written, since other bonds have changed too (in the path's end, Ti99–Cl129 parted).", "eV": {"r²SCAN+rVV10": 0.6, "HSE06-D3(BJ)": 0.59, "rev-vdW-DF2": 0.57, "RPBE": 0.47, "ωB97M-V": 0.6}, "agreement": "The slab's 4 methods with dispersion span 0.03 eV, or 5% of r²SCAN+rVV10's value.", "zero_point_term_to_add_eV": {"r²SCAN+rVV10": -0.03}}, {"quantity": "adsorption energy", "definition": "The energy of the adsorbed complex less that of the reactants apart. It's negative where the gas binds, before it reacts. Only places near the reacting sites were searched.", "eV": {"r²SCAN+rVV10": -0.99, "HSE06-D3(BJ)": -0.86, "rev-vdW-DF2": -0.8, "RPBE": -0.23, "ωB97M-V": -0.9}, "agreement": "The slab's 4 methods with dispersion agree on the sign, and span 0.19 eV, or 19% of r²SCAN+rVV10's value. RPBE, without dispersion, has the same sign as r²SCAN+rVV10.", "zero_point_term_to_add_eV": {"r²SCAN+rVV10": 0.06}}, {"quantity": "reaction energy, with further reactions", "definition": "The energy of the path's end less that of the reactants apart. It's negative where the step releases energy. The product is the minimum in which this path ends, and may not be the lowest. It isn't that of the equation as written, since other bonds have changed too (in the path's end, Ti99–Cl129 parted).", "eV": {"r²SCAN+rVV10": -1.27, "HSE06-D3(BJ)": -1.13, "rev-vdW-DF2": -1.06, "RPBE": -0.46, "ωB97M-V": -1.23}, "agreement": "The slab's 4 methods with dispersion agree on the sign, and span 0.21 eV, or 17% of r²SCAN+rVV10's value. RPBE, without dispersion, has the same sign as r²SCAN+rVV10.", "zero_point_term_to_add_eV": {"r²SCAN+rVV10": 0.09}}], "notes": ["The first search's path had its top at -0.67 eV from the reactants apart in r²SCAN+rVV10, and a saddle at which none of the step's bonds was clearly changing. So the search was repeated from another seed. That gave a path whose saddles and end reach -0.67 eV, and whose end, which may be no minimum or may have reacted further, lies at -1.27 eV. It was less sound or not clearly better, so this record gives the first. The first's end lies at -1.27 eV."], "states": {"about": "All of these are r²SCAN+rVV10's, unless a key names another method. An atom's number is its place in the cell, and a bonded neighbour is any atom within about 1.3 times the sum of the covalent radii, which at a saddle can be a mere contact. Energies count from the surface before the step, with any arriving gas far away. An imaginary wavenumber is from DFT's curvature along a direction that the optimiser's model gave, so its size is a lower limit. Stiff vibrations are the harmonic ones above 1300 cm⁻¹, of the atoms around the reacting bonds alone. A slab's gap and edges are those of the whole thin slab at its k-points, surface states and underside included, so they aren't the material's own. Those points omit Γ, so they can overstate even the slab's gap, and serve only to compare states. Where a molecule has no bound empty level, its LUMO is a state of its box. The dipole is the whole cell's, and is positive where its positive end is on top.", "in_order": [{"state": "the surface before the step", "is": "a minimum", "bonded_neighbours_Å": {"Ti99": "O120 1.95, O116 1.96, O111 1.96, O113 1.98, O87 2.27, Cl129 2.21", "O121": "Ti105 1.78, Ti106 1.82"}, "bader_charges_e": {"Ti99": 2.3, "O121": -0.98}, "gap_eV": {"r²SCAN+rVV10": 2.16, "HSE06-D3(BJ)": 3.14}, "band_edges_from_the_vacuum_eV": {"r²SCAN+rVV10": {"highest_filled": -8.24, "lowest_empty": -6.08}, "HSE06-D3(BJ)": {"highest_filled": -8.82, "lowest_empty": -5.68}}, "dipole_e_Å": -1.05}, {"state": "the arriving gas", "is": "a molecule of HF", "lengths_Å": {"F130–H131": 0.92}, "stiff_vibrations_per_cm": [4095], "bonded_neighbours_Å": {"F130": "H131 0.92", "H131": "F130 0.92"}, "bader_charges_e": {"F130": -0.72, "H131": 0.72}, "homo_lumo_gap_eV": {"r²SCAN+rVV10": 9.73, "HSE06-D3(BJ)": 10.74}}, {"state": "the adsorbed complex", "is": "a minimum off the path, the lowest that was found with the gas whole, which may lie at another site", "energy_eV": -0.99, "lengths_Å": {"F130–H131": 1.0, "F130–Ti102": 2.13, "H131–Cl129": 1.83}, "stiff_vibrations_per_cm": [2619], "bonded_neighbours_Å": {"Ti102": "O90 1.87, O111 1.92, O114 1.94, O120 1.95, O117 1.97, F130 2.13", "Cl129": "Ti99 2.36", "F130": "H131 1.00, Ti102 2.13", "H131": "F130 1.00"}, "bader_charges_e": {"Ti102": 2.37, "Cl129": -0.58, "F130": -0.74, "H131": 0.7, "sum over the atoms from the gas": -0.05}, "gap_eV": {"r²SCAN+rVV10": 2.16, "HSE06-D3(BJ)": 3.14}, "dipole_e_Å": -1.04, "other_bonds_since_the_reactants": "Ti102–F130 formed"}, {"state": "the path's start", "is": "a minimum", "energy_eV": -0.95, "lengths_Å": {"Ti99–F130": 2.13, "F130–H131": 1.0, "O121–H131": 3.64}, "other_bonds_since_the_reactants": "Ti102–Cl129 formed, and Ti99–Cl129 parted"}, {"state": "the saddle", "is": "a saddle", "energy_eV": -0.67, "lengths_Å": {"Ti99–F130": 2.25, "F130–H131": 0.94, "O121–H131": 2.44}, "angles_deg": {"H131–F130–Ti99": 110}, "imaginary_wavenumber_per_cm": 285, "stiff_vibrations_per_cm": [3837], "bonded_neighbours_Å": {"Ti99": "O87 1.83, O120 1.91, O116 1.94, O111 1.95, O113 1.99, F130 2.25", "O121": "Ti105 1.80, Ti106 1.83", "F130": "H131 0.94, Ti99 2.25", "H131": "F130 0.94"}, "bader_charges_e": {"Ti99": 2.35, "O121": -1.02, "F130": -0.74, "H131": 0.76, "sum over the atoms from the gas": 0.02}, "gap_eV": {"r²SCAN+rVV10": 2.15, "HSE06-D3(BJ)": 3.13}, "dipole_e_Å": -0.96, "other_bonds_since_the_reactants": "Ti102–Cl129 formed, and O90–Ti102 and Ti99–Cl129 parted"}, {"state": "the path's end", "is": "a minimum", "energy_eV": -1.27, "lengths_Å": {"Ti99–F130": 1.77, "F130–H131": 2.63, "O121–H131": 0.96}, "stiff_vibrations_per_cm": [3819], "bonded_neighbours_Å": {"Ti99": "F130 1.77, O120 1.94, O116 1.95, O111 1.99, O113 1.99, O87 2.14", "O121": "H131 0.96, Ti105 1.96, Ti106 1.99", "F130": "Ti99 1.77", "H131": "O121 0.96"}, "bader_charges_e": {"Ti99": 2.4, "O121": -1.22, "F130": -0.61, "H131": 0.64, "sum over the atoms from the gas": 0.03}, "gap_eV": {"r²SCAN+rVV10": 2.05, "HSE06-D3(BJ)": 3.02}, "dipole_e_Å": -1.04, "other_bonds_since_the_reactants": "Ti102–Cl129 formed, and O90–Ti102 and Ti99–Cl129 parted"}]}, "structures": {"about": "Positions in Å of the reacting groups and the atoms that hold them, with the vacuum along +z. The minima and saddles are r²SCAN+rVV10's. The slab is periodic in its plane, so two bonded atoms may be printed a cell apart.", "the path's start": "O87 9.52 6.96 12.82; Ti99 9.55 6.95 14.69; Ti105 8.70 10.39 14.88; Ti106 6.48 8.73 14.83; O111 9.99 8.85 14.81; O113 7.59 7.08 14.86; O116 9.08 5.07 14.84; O120 11.46 6.82 14.79; O121 7.60 9.56 16.00; F130 9.62 7.01 16.82; H131 10.42 7.54 17.11", "the saddle": "O87 9.53 6.96 12.82; Ti99 9.55 6.97 14.65; Ti105 8.69 10.41 14.86; Ti106 6.48 8.73 14.83; O111 9.99 8.86 14.85; O113 7.57 7.09 14.80; O116 9.08 5.10 14.88; O120 11.44 6.83 14.85; O121 7.63 9.52 16.01; F130 9.30 7.12 16.88; H131 9.19 8.01 17.14", "the path's end": "O87 9.51 6.95 12.82; Ti99 9.53 6.96 14.96; Ti105 8.79 10.43 14.76; Ti106 6.40 8.70 14.70; O111 10.00 8.88 14.79; O113 7.55 7.09 14.78; O116 9.07 5.07 14.84; O120 11.45 6.83 14.84; O121 7.62 9.52 16.04; F130 9.38 7.06 16.72; H131 7.86 9.19 16.92"}, "notes_on_the_results": {"doubts": ["Binding on this face swings with the number of layers. On the bare slab, split water is bound about 0.1 eV (8%) more strongly than the mean for six and seven layers, and NH₃ within 2% of it. The slab's lowest empty level lies in its lower half, about 0.2 eV inside the upper half's gap. Its Cl are crowded, as close as about 3 Å, so taking one off also releases strain.", "By the path's end, Ti99–Cl129 parted too. The search didn't ask for that, and the energies include it.", "One of the potential's lowest adsorbed complexes reacted as DFT relaxed it, by this step or another, so there may be a way with no barrier.", "By the path's start Cl129 has already moved by over 1 Å, with Ti102–Cl129 formed, and Ti99–Cl129 parted. No saddle was located for that, and one may lie higher.", "At the saddle none of the step's own bonds is clearly forming or breaking: each is either well beyond a bond's length or little changed by the unstable mode, in which H131 moves most. So it's either a very loose saddle or that of another motion on the way, such as a group's turning. Values that rest on it are this path's, and a better path may lie lower."]}, "run_times": ["search for the step's paths with the learned potential PET-MAD and D3(BJ), 2 runs (131 atoms): 2,705 to 2,972 s each on 16 vCPUs (AMD EPYC, Intel Xeon).", "starts for a second search with the learned potential PET-MAD and D3(BJ), 2 runs (131 atoms): 390 to 605 s each on 8 vCPUs (AMD EPYC).", "searches for saddles and their ends with a learned potential, and not DFT, 2 runs (131 atoms): 59 to 62 s each on one shared H100.", "r²SCAN+rVV10 relaxation, with the learned potential PET-MAD choosing the steps, 9 runs (129 to 131 atoms): 106 to 325 s each on 16 vCPUs (AMD EPYC, Intel Xeon, Intel Xeon 6975P-C).", "r²SCAN+rVV10 single point, with a search for lower electronic states, 15 runs (129 to 131 atoms): 233 to 658 s each on 16 vCPUs (AMD EPYC, Intel Xeon).", "r²SCAN+rVV10 relaxation of a molecule in the DFT code, with the learned potential PET-MAD choosing the steps (2 atoms): 11 s on 8 vCPUs (AMD EPYC).", "r²SCAN+rVV10 single point of a molecule in the DFT code, with a search for lower electronic states (2 atoms): 17 s on 8 vCPUs (AMD EPYC).", "r²SCAN+rVV10 search for saddles and their ends in the DFT code, with the learned potential PET-MAD choosing the steps, 2 runs (131 atoms): 2,303 to 3,250 s each on 16 vCPUs (AMD EPYC, Intel Xeon).", "search for the lowest product with the learned potential PET-MAD and D3(BJ) (131 atoms): 916 s on 16 vCPUs (AMD EPYC).", "rev-vdW-DF2 single point of a molecule in the DFT code, with a search for lower electronic states (2 atoms): 9 s on 8 vCPUs (AMD EPYC).", "RPBE single point of a molecule in the DFT code, with a search for lower electronic states (2 atoms): 6 s on 8 vCPUs (AMD EPYC).", "HSE06-D3(BJ) single point of a molecule in the DFT code, with a search for lower electronic states (2 atoms): 12 s on 8 vCPUs (AMD EPYC).", "ωB97M-V single point of a molecule in the DFT code, with a search for lower electronic states (2 atoms): 30 s on 8 vCPUs (AMD EPYC).", "rev-vdW-DF2 single point, with a search for lower electronic states (129 atoms): 137 s on 16 vCPUs (Intel Xeon).", "RPBE single point, with a search for lower electronic states (129 atoms): 135 s on 16 vCPUs (AMD EPYC).", "HSE06-D3(BJ) single point, with a search for lower electronic states (129 atoms): 1,093 s on 16 vCPUs (AMD EPYC).", "a run of the DFT code that needed more memory, 2 runs (129 to 131 atoms): 1,273 to 1,489 s each on 16 vCPUs (AMD EPYC, Intel Xeon).", "ωB97M-V single point, with a search for lower electronic states (129 atoms): 88 s on one H100.", "rev-vdW-DF2 single points on 3 structures in the DFT code, with a search for lower electronic states, 2 runs (131 atoms): 429 to 453 s each on 16 vCPUs (AMD EPYC).", "RPBE single points on 3 structures in the DFT code, with a search for lower electronic states, 2 runs (131 atoms): 456 to 787 s each on 16 vCPUs (Intel Xeon).", "HSE06-D3(BJ) single points on 3 structures in the DFT code, with a search for lower electronic states (131 atoms): 4,523 s on 16 vCPUs (Intel Xeon).", "ωB97M-V single points on 3 structures in the DFT code, with a search for lower electronic states (131 atoms): 15,544 s on 32 vCPUs (Intel Xeon).", "r²SCAN+rVV10 force constants by finite differences in the DFT code, 6 runs (129 to 131 atoms): 1,028 to 3,640 s each on 16 vCPUs (AMD EPYC, Intel Xeon).", "r²SCAN+rVV10 force constants by finite differences in the DFT code (2 atoms): 25 s on 8 vCPUs (AMD EPYC).", "HSE06-D3(BJ) single points on 3 structures in the DFT code, with a search for lower electronic states (131 atoms): 97 s on one H100.", "ωB97M-V single points on 3 structures in the DFT code, with a search for lower electronic states (131 atoms): 268 s on one H100."]}